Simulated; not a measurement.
{"formula": "TlAg2MoCl8", "space_group": "P-1", "property": "magnetic ordering temperature, exchange couplings and magnons", "method": {"name": "r²SCAN+U+rVV10 (U = 2.7 eV on Mo) fit to collinear orders' energies, with a classical Monte Carlo", "program": "The DFT code and UppASD 6.0.2", "known_error": "On oxides and fluorides with a U it was mostly too low, and came within a quarter of the measured ordering temperature for 7 of 9 in our first test but only 1 of 11 in a second, where it gave 0.1 to 2 times the measured one, and it was far too high for a ferromagnetic iodide."}, "notes": ["The couplings are from the energies of collinear orders, with the relaxed crystal held. 14 runs were made, in cells of up to 24 atoms. The k-meshes have 16 to 20 points.", "The magnons are from linear spin-wave theory without anisotropy.", "The Curie–Weiss temperature is much rougher than an ordering temperature, and can have the wrong sign where couplings compete.", "A coupling's neighbours are the number of such pairs that an atom of its first site has, on average.", "With the same couplings, quantum spins S would have mean-field and Curie–Weiss temperatures (S + 1)/S times as large as these classical ones.", "With a U the couplings and magnons may still be too strong. Classical spins order too low, which can hide that in the temperature.", "The values leave out spin–orbit coupling.", "The remaining notes are on the crystal's structure and ground state.", "r²SCAN+U+rVV10 can choose the wrong magnetic order, or give one to a crystal that really has none."], "caution": "Some of these results are doubtful; see the notes after them.", "values": {"neel_temperature_K": 9.2, "mean_field_temperature_K": 14, "curie_weiss_temperature_K": -11, "model_keeps_the_order": true, "magnon_bandwidth_meV": 2.7, "fastest_magnon_speed_km_per_s": 1.8, "slowest_magnon_speed_km_per_s": 0.65, "mean_spins_with_what_they_induce_μB": {"Mo": 3.0}, "chief_couplings": [{"pair": "Mo–Mo", "distance_Å": 6.13, "neighbours": 2, "spins": "parallel", "J_meV": 0.2}, {"pair": "Mo–Mo", "distance_Å": 6.78, "neighbours": 2, "spins": "opposed", "J_meV": -0.79}, {"pair": "Mo–Mo", "distance_Å": 7.68, "neighbours": 2, "spins": "opposed", "J_meV": -0.8}]}, "structure": {"cell": {"a": 6.783, "b": 6.128, "c": 7.682, "alpha": 71.43, "beta": 89.88, "gamma": 78.53}, "sites": [["Tl", "1a", 0, 0, 0], ["Ag", "2i", 0.4974, 0.0093, 0.2555], ["Mo", "1b", 0, 0, 0.5], ["Cl", "2i", 0.0978, 0.2559, 0.2041], ["Cl", "2i", 0.1044, 0.2468, 0.6695], ["Cl", "2i", 0.3418, 0.7524, 0.5594], ["Cl", "2i", 0.353, 0.7575, 0.0636]], "relaxed_in": "r²SCAN+U+rVV10 (U = 2.7 eV on Mo)", "starting_structure": "a calculated one from the Alexandria database"}, "ground_state": {"method": "r²SCAN+U+rVV10", "program": "dft", "energy_above_hull_meV_per_atom": 18, "magnetic_order": "antiferromagnetic"}, "notes_on_the_results": {"notes": ["They are fitted to E = −Σ J e·e over pairs of unit vectors, so a positive J favours parallel spins. There are 5 couplings, out to 8.2 Å, which take in those of longer bonds. Of the couplings, 2 are too small to tell from none, and taken as none. The fit misses the energies by 0.08 meV per spin, where those energies span 3.5 meV per spin. So large a misfit could hide weak couplings that matter, so the results are rough.", "All of one atom's couplings add up to: Mo +3.59 meV. In such a sum each counts as positive where it favours this order. In the model, parallel spins lie 3.2 meV per spin above this order, with the structure held.", "In the model this order is stable against every small turn, so no spiral, canting or other order lies lower.", "The remaining notes are on the crystal's structure and ground state.", "The crystal's relaxation moved far from the starting structure.", "The gap in r²SCAN+U+rVV10 may be too narrow, but a U on Mo or W can also open a gap in a crystal that is really a metal."]}, "run_times": {"this_property": ["r²SCAN+U+rVV10 single point, 14 runs (24 atoms, spin-polarised): from 11 s to 26 s (both of those: 18 k-points) on 16 vCPUs (Intel Xeon), summing to 4.6 min.", "UppASD, classical Heisenberg Monte Carlo temperature scan with the model's ground state and spin waves (2 spins and 6 couplings per cell, supercells of some thousands of spins): 22 s on 16 vCPUs (AMD EPYC).", "Together these used 79 vCPU-minutes."]}}